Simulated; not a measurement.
{"formula": "Na2BeSe2", "space_group": "Ibam", "property": "lattice thermal conductivity", "of": {"temperature_K": 300}, "method": {"name": "the phonons' Boltzmann equation with three-phonon, four-phonon and isotope scattering, and wave-like tunnelling between branches, on forces from r²SCAN", "program": "The DFT code, phono3py 4.13 and FourPhonon 1.3, with our own scripts for the force constants", "known_error": "In our test of r²SCAN near 300 K on 44 crystals that are bonded in three dimensions, it lay typically 13% above single crystals' measured values and 50% above polycrystals', and one in ten was off by a factor of 2."}, "notes": ["The crystal is taken as perfectly ordered, and any mixing of its elements on one kind of site, as in a solid solution, would usually lower the conductivity, and greatly if their masses differ widely.", "The conductivity is a mean over directions, for the perfect lattice as it is at 0 K, whether or not that survives to this temperature.", "The force constants were fitted to the forces in 128 randomly displaced supercells, with Born charges found by perturbation theory with r²SCAN.", "The strongest bonds set the cubic forces' share, which says little of a loosely held atom.", "The carriers' medians are weighted by the heat that each mode carries, and that of the free path needn't be the product of the other two. These medians follow whichever modes still carry the heat, so more scattering can raise them.", "Branches are counted from the lowest at each wavevector.", "The phonons' mesh has 990 wavevectors, and a listed mode's share of the heat is that of all its equivalent wavevectors together. The modes nearest Γ also stand for the longer waves that the mesh misses, so their shares, and those of the lowest frequencies, depend on the mesh.", "Tunnelling between branches is in the conductivity, and is left out of the shares of the heat and of the medians.", "Wavevectors q are in the reciprocal axes of the conventional cell. After ≡ comes the shortest equivalent one.", "The remaining notes are on the crystal's structure and ground state.", "The gap in r²SCAN is typically 20 to 30% too narrow, by our tests."], "values": {"conductivity_W_per_m_K": 1.9, "conductivity_by_axis_W_per_m_K": {"a": 1.8, "b": 1.4, "c": 2.5}, "isotopically_pure_conductivity_W_per_m_K": 1.9, "conductivity_in_100_nm_grains_W_per_m_K": 1.5, "conductivity_by_axis_within_one_100_nm_grain_W_per_m_K": {"a": 1.3, "b": 1.0, "c": 2.1}, "frequency_below_which_heat_is_carried_in_100_nm_grains_cm-1": {"50%": 55, "90%": 195}, "percent_of_heat_by_the_lowest_three_branches_in_100_nm_grains": 66, "lattice_thermal_diffusivity_mm2_per_s": 1.1, "isochoric_heat_capacity_MJ_per_m3_K": 1.79, "heat_carriers": {"median_free_path_nm": 15, "median_speed_km_per_s": 2.2, "median_lifetime_ps": 6.1, "percent_of_heat_capacity_that_carries_half_the_heat": 1.1}, "frequency_below_which_heat_is_carried_cm-1": {"50%": 46, "90%": 146}, "percent_of_heat_by_frequency_cm-1": {"0 to 50": 55, "50 to 100": 27, "100 to 150": 8, "150 to 200": 2, "200 to 250": 0, "250 to 300": 0, "300 to 350": 0, "350 to 400": 1, "400 to 450": 5, "over 450": 2}, "percent_of_heat_by_branch": {"1": 27, "2": 24, "3": 23, "4": 5, "5": 2, "6": 2, "7 to 30": 17}, "modes_that_carry_the_most_heat": [{"branch": 1, "at": "q = (1/9, 0, 0)", "equivalent_wavevectors": 2, "frequency_cm-1": 14, "speed_km_per_s": 2.3, "lifetime_ps": 120, "percent_of_heat": 2.7}, {"branch": 1, "at": "q = (0, 1/5, 0)", "equivalent_wavevectors": 2, "frequency_cm-1": 12, "speed_km_per_s": 2.0, "lifetime_ps": 150, "percent_of_heat": 2.5}, {"branch": 2, "at": "q = (0, 1/5, 0)", "equivalent_wavevectors": 2, "frequency_cm-1": 13, "speed_km_per_s": 2.2, "lifetime_ps": 120, "percent_of_heat": 2.5}, {"branch": 1, "at": "q = (0, 0, 1/11)", "equivalent_wavevectors": 2, "frequency_cm-1": 11, "speed_km_per_s": 2.1, "lifetime_ps": 140, "percent_of_heat": 2.3}, {"branch": 3, "at": "q = (1/9, 1/5, 1/11)", "equivalent_wavevectors": 8, "frequency_cm-1": 40, "speed_km_per_s": 3.8, "lifetime_ps": 12, "percent_of_heat": 2.2}, {"branch": 1, "at": "q = (1/9, 0, 1/11)", "equivalent_wavevectors": 4, "frequency_cm-1": 18, "speed_km_per_s": 2.3, "lifetime_ps": 56, "percent_of_heat": 2.1}, {"branch": 2, "at": "q = (1/9, 1/5, 0)", "equivalent_wavevectors": 4, "frequency_cm-1": 19, "speed_km_per_s": 2.3, "lifetime_ps": 45, "percent_of_heat": 1.8}, {"branch": 1, "at": "q = (0, 1/5, 1/11)", "equivalent_wavevectors": 4, "frequency_cm-1": 18, "speed_km_per_s": 2.3, "lifetime_ps": 44, "percent_of_heat": 1.7}], "heat_capacity_weighted_anharmonic_linewidth_percent_of_frequency": 3.0, "cubic_forces_at_classical_thermal_displacements_percent_of_harmonic": 24, "four_phonon_percent_of_heat_carrying_phonons_scattering": 13, "tunnelling_percent_of_conductivity": 9}, "structure": {"cell": {"a": 6.21, "b": 11.691, "c": 5.802}, "sites": [["Na", "8j", 0.1722, 0.3577, 0], ["Be", "4a", 0, 0, 0.25], ["Se", "8j", 0.1962, 0.1073, 0]], "relaxed_in": "r²SCAN", "starting_structure": "a calculated one, made by putting other elements into a structure from the Materials Project or the Crystallography Open Database and relaxing it with the learned potential PET-OMat"}, "ground_state": {"method": "r²SCAN", "program": "dft", "energy_above_hull_meV_per_atom": 0, "magnetic_order": "none"}, "notes_on_the_results": {"notes": ["The conductivity would be 16% higher without four-phonon scattering, and unchanged in the relaxation-time approximation.", "Our own correction for the longest sound waves, which phono3py's mesh samples poorly, gives 11% of the conductivity.", "The grains' walls are taken to scatter every phonon. The conductivity in grains includes 0.16 W/(m K) of tunnelling, which was calculated again with the walls' scattering added to the modes' widths. The values by axis within one grain include tunnelling.", "Tunnelling isn't calculated again for the mean values without four-phonon scattering and with one isotope of each element, but is held at 0.16 W/(m K).", "By the fitted force constants, the lowest optical mode at Γ is 79 cm⁻¹, with 98% of its kinetic energy on Se; and the lowest mode of the waves that double the cell, at the zone-boundary point q = (0, 0, 1) ≡ (0, 1, 0), is 40 cm⁻¹, moving the atoms mostly along c, with 77% of its kinetic energy on Se and 18% on Na. Under 40 cm⁻¹ the fit can be off by tens of cm⁻¹, and can hide a weak instability. A mode can be low because its atoms are heavy, so these shares needn't show which atom is held most loosely.", "A separate calculation of its harmonic spectrum, by frozen waves, found no imaginary mode at its own wavevectors."]}, "run_times": {"this_property": ["Drawing of randomly displaced supercells: 1 s on 4 vCPUs (AMD EPYC).", "r²SCAN single point, 94 runs: from 5 s (50 atoms, 6 k-points) to 31 s (50 atoms, 16 k-points) on 16 vCPUs, summing to 22 min.", "r²SCAN single point, 38 runs: from 20 s (30 atoms, 9 k-points) to 49 s (40 atoms, 2×2×2 k-mesh) on 4 vCPUs (Intel Xeon), summing to 21 min.", "r²SCAN DFPT permittivity and Born charges with their ground state (10 atoms, 48 k-points, further k-points of its own for the field's response): 12 s on 16 vCPUs (Intel Xeon).", "phono3py and FourPhonon, phonon Boltzmann transport with three-phonon scattering and randomly sampled four-phonon processes, after a fit of force constants to given forces (10 atoms, 990 three-phonon q-points): 4.8 min on 16 vCPUs (Intel Xeon).", "Together these used 8.4 vCPU-hours."]}}